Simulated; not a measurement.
{"formula": "Pd12PtAu3", "space_group": "P4/mmm", "property": "orbital make-up of the electronic states", "method": {"name": "r²SCAN, with Löwdin's projections of the states", "program": "our DFT code", "known_error": "In our tests on 61 crystals, our DFT code and VASP agreed within 0.05 eV on a centre and 1 point on a share nine times in ten, but another choice of orbitals often changes a share by 10 to 60% of itself, and typically moves a centre by 0.1 eV, or by 0.3 for an early metal's d and 0.7 for a metal's p."}, "notes": ["Our DFT code projects the states on free atoms' orbitals, made orthogonal by Löwdin's method, and our own script averages over energy, so counts and shares are approximate.", "A shell's centre is the mean energy of the middle 80% of its filled states, over all its element's atoms, and its marks are the means around their 10% and 90% points. Its count includes its share of the bonds, so a formally empty shell has one too.", "Energies are from the Fermi level, and states are counted down to −12 eV. A shell may have gaps between its marks, so its centre is a mean and needn't be a level. Weight in a distant band can pull a mark far out, and the centre too.", "Densities of states are of both spins, and are converged to about 5%, except beside narrow peaks and in dips. Those at the Fermi level are averaged over about 0.1 eV, so beside a steep edge they take in its tail.", "The rest of the states lies in shells that aren't named, such as most elements' outer s, or in no orbital, as between the atoms. Most metals' empty p shells aren't projected on, so their neighbours' counts and shares take in part of that weight.", "These states are calculated without spin–orbit coupling, which would split Au 5d and Pt 5d.", "The remaining notes are on the crystal's structure and ground state.", "The magnetic orders were compared without spin–orbit coupling, which is strong on Pt, and can change which is lowest."], "caution": "The crystal's structure or ground state is in some doubt; see the notes after the results.", "structure": {"cell": {"a": 3.956, "c": 15.786}, "sites": [["Pd", "1a", 0, 0, 0], ["Pd", "1b", 0, 0, 0.5], ["Pd", "2g", 0, 0, 0.2485], ["Pd", "4i", 0, 0.5, 0.1219], ["Pd", "4i", 0, 0.5, 0.3741], ["Pt", "1c", 0.5, 0.5, 0], ["Au", "1d", 0.5, 0.5, 0.5], ["Au", "2h", 0.5, 0.5, 0.2479]], "relaxed_in": "r²SCAN", "starting_structure": "a calculated one from the Alexandria database"}, "values": {"filled_shells": {"Pd 4d": {"electrons_per_atom": 9.3, "centre_eV": -2.38, "lower_mark_eV": -4.8, "upper_mark_eV": -0.5}, "Pt 5d": {"electrons_per_atom": 8.9, "centre_eV": -2.97, "lower_mark_eV": -5.1, "upper_mark_eV": -0.5}, "Au 5d": {"electrons_per_atom": 9.7, "centre_eV": -3.98, "lower_mark_eV": -5.3, "upper_mark_eV": -1.2}}, "states_at_the_fermi_level_per_eV_per_atom": 1.1, "mean_states_per_eV_per_atom_in_ranges_from_the_fermi_level": {"−1.5 to 0 eV": 1.81, "−0.3 to 0 eV": 1.59, "0 to 0.3 eV": 0.85, "0 to 1.5 eV": 0.4}, "shares_at_the_fermi_level_percent": {"Pd 4d": 82, "Pt 5d": 8, "Au 5d": 4, "the rest": 6}, "states_at_the_fermi_level_per_eV_per_atom_of_its_element": {"Pd 4d": 1.21, "Pt 5d": 1.36, "Au 5d": 0.24}}, "ground_state": {"method": "r²SCAN", "program": "our DFT code", "energy_above_hull_meV_per_atom": 4, "magnetic_order": "ferromagnetic"}, "notes_on_the_results": {"notes": ["Within 1.5 eV of the Fermi level the density of states, per eV and atom and averaged over about 0.1 eV, is highest (2.25) at −0.40 eV. Within 1.5 eV of the Fermi level it is lowest (0.22) at +0.95 eV.", "The remaining notes are on the crystal's structure and ground state.", "DFT often gives a metal weak moments that the real one lacks, so this one's may not be real."]}, "run_times": {"this_property": ["Our DFT code, r²SCAN single point with density of states, 2 runs (16 atoms, 1,445-point k-mesh for the density of states, spin-polarised): 2.3 min (243 k-points) and 3.7 min (784 k-points) on 16 vCPUs (Intel Xeon)."]}}